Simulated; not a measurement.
{"formula": "K2CdGeSe4", "space_group": "I-42m", "property": "relaxed structure and formation energy", "method": {"name": "r²SCAN+rVV10", "program": "dft"}, "notes": ["A learned potential took the relaxation's first steps, and DFT finished it. No distortion of lower symmetry was looked for, except any that an order of spins or orbitals brings, so the crystal may be unstable against one.", "The hull is built from a list of measured and predicted phases of these elements, in the same method. Most of those were relaxed by a learned potential and then loosely by DFT, which in a few left the potential's cell as it was.", "The formation energy is relative to bcc K, hcp Cd, diamond Ge and trigonal Se.", "Our list of phases has no other structure of this formula, so none was compared.", "The gap in r²SCAN+rVV10 is typically 20 to 30% too narrow, by our tests."], "structure": {"cell": {"a": 7.951, "c": 6.801}, "sites": [["K", "4c", 0, 0.5, 0], ["Cd", "2a", 0, 0, 0], ["Ge", "2b", 0, 0, 0.5], ["Se", "8i", 0.1665, 0.1665, 0.2829]], "relaxed_in": "r²SCAN+rVV10", "before_relaxation": {"source": "a calculated one, made by putting other elements into a structure from the Materials Project or the Crystallography Open Database and relaxing it with the learned potential PET-OMat", "space_group": "I-42m", "cell": {"a": 8.183, "c": 6.949}, "sites": [["K", "4c", 0, 0.5, 0], ["Cd", "2a", 0, 0, 0], ["Ge", "2b", 0, 0, 0.5], ["Se", "8i", 0.1632, 0.1632, 0.283]]}}, "values": {"formation_energy_eV_per_atom": -0.964, "energy_above_hull_meV_per_atom": 0, "cohesive_energy_eV_per_atom": 3.22, "band_gap_eV": 2.07, "gap_is_direct": false, "least_direct_gap_eV": 2.18, "density_g_per_cm3": 4.47, "volume_Å3_per_atom": 26.87, "magnetic_order": "none", "dimensions_of_bonding": 3, "is_polar": false, "nearest_neighbours_Å": {"Ge–Se": 2.38, "Cd–Se": 2.68, "K–Se": 3.31}, "neighbours": {"K": "8 Se (4 at 3.31 and 4 at 3.53 Å) and 2 K at 3.40 Å", "Cd": "4 Se at 2.68 Å [CdSe₄, with angles of 88 and 121°]", "Ge": "4 Se at 2.38 Å [GeSe₄ tetrahedron, angles 103 to 113°]", "Se": "1 Ge at 2.38 Å, 1 Cd at 2.68 Å (Ge–Se–Cd 84°) and 4 K (2 at 3.31 and 2 at 3.53 Å)"}, "shortest_distances_of_other_pairs_Å": {"Cd–Ge": 3.4, "K–Cd": 3.98, "K–Ge": 3.98}, "lowest_mixture_of_other_formulas": [{"formula": "K2GeSe3", "space_group": "P-1", "share_of_atoms": 0.75, "formation_energy_eV_per_atom": -1.009, "structure_is_from": "the Materials Project"}, {"formula": "CdSe", "space_group": "P6_3mc", "share_of_atoms": 0.25, "formation_energy_eV_per_atom": -0.726, "structure_is_from": "the Materials Project"}], "energy_above_that_mixture_meV_per_atom": -26}, "notes_on_the_results": {"notes": ["Through its 4 Se, Cd shares edges with 2 Ge. Through its 4 Se, Ge shares edges with 2 Cd. That count leaves out K.", "The relaxed crystal is itself among the listed phases, one from Alexandria.", "No moments survive from a start with parallel spins.", "The band gap is indirect, from a point near k = (0.16, 0.16, 0) to the zone-boundary point k = (1, 0, 0). The least direct gap lies at the zone-boundary point k = (1, 0, 0). Here k is in the reciprocal axes of the conventional cell."], "on_the_method": {"known_error": "On compounds with a large volume per atom in our tests, it missed measured formation enthalpies by 0.06 eV per atom and volumes by 1.7% on average. Its competing phases and elements may have used any of our builds. Put on one zero, their energies agreed within 0.13 meV per atom in nine of ten, but about one magnetic run in fifty ended in another state."}}, "run_times": {"relaxation_and_ground_state": ["The learned potential PET-MAD, first guess at the structure, which DFT may not use (8 atoms): 11 s on 4 vCPUs (AMD EPYC).", "r²SCAN+rVV10 single point, 2 runs (8 atoms): 21 s (192 k-points) and 25 s (45 k-points, spin-polarised) on 4 vCPUs (Intel Xeon).", "r²SCAN+rVV10 relaxation (8 atoms, 45 k-points, 5 steps): 24 s on 4 vCPUs (Intel Xeon).", "r²SCAN+rVV10 single point with band energies, 2 runs (8 atoms, 45 k-points): 14 s (bands at 18 k-points) and 19 s (bands at 36 k-points) on 4 vCPUs (Intel Xeon).", "Together these used 7.6 vCPU-minutes."]}}